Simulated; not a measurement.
{"formula": "WB", "space_group": "Cmcm", "property": "orbital make-up of the electronic states", "method": {"name": "r²SCAN, with Löwdin's projections of the states", "program": "our DFT code", "known_error": "In our tests on 61 crystals, our DFT code and VASP agreed within 0.05 eV on a centre and 1 point on a share nine times in ten, but another choice of orbitals often changes a share by 10 to 60% of itself, and typically moves a centre by 0.1 eV, or by 0.3 for an early metal's d and 0.7 for a metal's p."}, "notes": ["Our DFT code projects the states on free atoms' orbitals, made orthogonal by Löwdin's method, and our own script averages over energy, so counts and shares are approximate.", "A shell's centre is the mean energy of the middle 80% of its filled states, over all its element's atoms, and its marks are the means around their 10% and 90% points. Its count includes its share of the bonds, so a formally empty shell has one too.", "Energies are from the Fermi level, and states are counted down to −17 eV. A shell may have gaps between its marks, so its centre is a mean and needn't be a level. Weight in a distant band can pull a mark far out, and the centre too.", "Densities of states are of both spins, and are converged to about 5%, except beside narrow peaks and in dips. Those at the Fermi level are averaged over about 0.1 eV, so beside a steep edge they take in its tail.", "The rest of the states lies in shells that aren't named, such as most elements' outer s, or in no orbital, as between the atoms. Most metals' empty p shells aren't projected on, so their neighbours' counts and shares take in part of that weight.", "These states are calculated without spin–orbit coupling, which would split W 5d.", "The remaining notes are on the crystal's structure and ground state.", "A real form can lie above another if it is made at high pressure or temperature. DFT can also misrank two forms, as r²SCAN puts rutile above anatase, and hcp Co above bcc."], "values": {"filled_shells": {"W 5d": {"electrons_per_atom": 4.9, "centre_eV": -4.35, "lower_mark_eV": -8.6, "upper_mark_eV": -0.9}, "B 2p": {"electrons_per_atom": 2.5, "centre_eV": -6.23, "lower_mark_eV": -10.6, "upper_mark_eV": -3.2}}, "states_at_the_fermi_level_per_eV_per_atom": 0.38, "mean_states_per_eV_per_atom_in_ranges_from_the_fermi_level": {"−1.5 to 0 eV": 0.31, "−0.3 to 0 eV": 0.37, "0 to 0.3 eV": 0.37, "0 to 1.5 eV": 0.4}, "shares_at_the_fermi_level_percent": {"W 5d": 84, "B 2p": 12, "the rest": 4}, "states_at_the_fermi_level_per_eV_per_atom_of_its_element": {"W 5d": 0.64, "B 2p": 0.095}}, "structure": {"cell": {"a": 3.161, "b": 8.456, "c": 3.096}, "sites": [["W", "4c", 0, 0.1446, 0.25], ["B", "4c", 0, 0.4387, 0.25]], "relaxed_in": "r²SCAN", "starting_structure": "a calculated one from the Materials Project"}, "ground_state": {"method": "r²SCAN", "program": "our DFT code", "energy_above_hull_meV_per_atom": 15, "magnetic_order": "none"}, "notes_on_the_results": {"notes": ["Within 1.5 eV of the Fermi level the density of states, per eV and atom and averaged over about 0.1 eV, is highest (0.53) at the upper end of that range. Within 1.5 eV of the Fermi level it is lowest (0.24) at the lower end of that range.", "The remaining notes are on the crystal's structure and ground state.", "The crystal lies 15 meV per atom above another structure of this formula, a measured one (COD 9008954) in space group I4_1/amd."]}, "run_times": {"this_property": ["Our DFT code, r²SCAN single point with density of states (4 atoms, 1,584 k-points, 10,164-point k-mesh for the density of states): 13 s on 16 vCPUs (Intel Xeon)."]}}